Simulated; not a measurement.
{"formula": "Na2UV2O6", "space_group": "C2/m", "property": "magnetic ground state among collinear orders", "method": {"name": "r²SCAN+U (U = 1 eV on uranium and 1 eV on V)", "program": "dft", "known_error": "On oxides and halides with a U in our tests, it told rightly whether a magnet has a net moment or is an antiferromagnet in 158 of 184, missed measured ordered moments by 0.3 μB on average, and gave an order to 10 of 11 that really have none."}, "notes": ["The moments are spins alone, and a site's is that within a sphere whose radius is about 0.4 of its atom's shortest bond.", "A label such as O1 counts that element's sites, in the structure's order.", "The values with spin–orbit coupling rest on a further run, with no atom moved and the spins started along c. All the others leave it out. A small change in an actinide's spin doesn't show that the coupling matters little.", "The moments on uranium are the spins alone, without the orbital moment, which opposes the spin and is usually as large or larger. The real moments on uranium, and their order, may be quite different, or they may vanish.", "In our tests on oxides, the gap in r²SCAN with a U missed measured ones by 0.5 eV on average, and was about as often too wide as too narrow."], "caution": "Some of these results are doubtful; see the notes after them.", "values": {"magnetic_order": "ferromagnetic", "kind_of_order_is_decided_in_this_method": false, "net_moment_μB_per_formula_unit": 6.0, "magnetisation_T": 0.49, "site_moments_μB": {"U": 1.09, "V": 1.83, "O1": -0.03, "O2": -0.03}, "with_spin_orbit": {"sizes_of_spin_moments_μB": {"U": 1.01, "V": 1.84}, "net_spin_moment_μB_per_formula_unit": 5.93}, "without_it_on_the_same_k_points": {"sizes_of_spin_moments_μB": {"U": 1.09, "V": 1.83}, "net_spin_moment_μB_per_formula_unit": 6.0}, "list_of_orders": [{"order": "spins opposed in none of the V–V pairs at 2.96 Å, none of the U–V pairs at 3.14 Å, none at 3.19 Å and all at 5.76 Å", "energy_meV_per_magnetic_atom": -0.2}, {"order": "parallel spins", "energy_meV_per_magnetic_atom": 0}, {"order": "spins opposed in none of the V–V pairs at 2.96 Å, half of the U–V pairs at 3.14 Å, none at 3.19 Å and half at 5.76 Å", "energy_meV_per_magnetic_atom": 9.9}, {"order": "U opposed to V (spins opposed in none of the V–V pairs at 2.96 Å, all of the U–V pairs at 3.14 Å, all at 3.19 Å and all at 5.76 Å) (0.7 μB on U)", "energy_meV_per_magnetic_atom": 21}, {"order": "spins opposed in all of the V–V pairs at 2.96 Å, half of the U–V pairs at 3.14 Å, half at 3.19 Å and half at 5.76 Å", "energy_meV_per_magnetic_atom": 62}]}, "structure": {"cell": {"a": 5.533, "b": 9.335, "c": 5.884, "beta": 110.29}, "sites": [["Na", "4g", 0, 0.1797, 0], ["U", "2c", 0, 0, 0.5], ["V", "4h", 0, 0.3415, 0.5], ["O", "4i", 0.2604, 0, 0.2936], ["O", "8j", 0.2329, 0.1772, 0.6923]], "relaxed_in": "r²SCAN+U (U = 1 eV on uranium and 1 eV on V)", "starting_structure": "a calculated one from the Alexandria database"}, "ground_state": {"method": "r²SCAN+U", "program": "dft", "energy_above_hull_meV_per_atom": 105}, "notes_on_the_results": {"notes": ["By their coarse meshes of k-points, the list's energies can be several meV off.", "The magnetic order is undecided, since the lowest states are too close to rank with confidence. The values are for one of them.", "This is the lowest state found from 19 collinear starts. The list's distances and energies, per U or V atom, are from rougher runs with fewer k-points, on the structure relaxed from parallel spins. The differences below zero are too small for those runs to tell, and the lowest had no final run. In the rougher runs, an opposed order at −0.2 meV per U or V atom has a gap in r²SCAN+U that is 0.05 eV wider than parallel spins'. The list leaves out further states, from +14.1 up.", "The electrons with a U may settle in several states, and this is the lowest that a search found in this cell."]}}